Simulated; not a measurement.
{"film": "amorphous In–Si–Zn oxide (In:Si:Zn = 3:1:2)", "defect": "one added H", "series": "Added H atoms in amorphous In–Si–Zn oxide (In:Si:Zn = 3:1:2), from site to site", "method": "Plane-wave PAW DFT in our DFT code, at the one k-point (¼, ¼, ¼) and at the film's own fixed lattice. r²SCAN found the structures, with the middle of a smooth cutoff at 330 eV in the searches and then at 540 eV. HSE06, DD-PBE0 and HISS are single points at those structures, at 510 eV. DD-PBE0 has 1/ε∞ = 0.282 of exact exchange, by the film's calculated ε∞, and HISS is a double range-separated hybrid. An even number of electrons was relaxed without spin, and then tested for a lower magnetic state in r²SCAN, but in the hybrids only at saddles with a narrow gap. \"HSE06, relaxed\" is no single point, but has each structure converged again in HSE06. At each charge DFT relaxed starting structures about the site, and for a full shell that stayed there a learned potential proposed more. The lowest form at the site was taken, which needn't be the lowest in the cell. Where hops were searched, it then settled, step by step, into any lower minimum that it reaches with its electrons kept, either over less than 0.2 eV or, if that minimum is no hop away, by a way no higher than its lowest hop. Values are for the settled form unless they say otherwise. H was searched throughout one sphere, of radius 3.5 Å about an O, so its forms lie at different places. At +1 it's a hydroxyl. At −1 it was searched as H⁻ on metal, and separately as a hydroxyl beside two electrons that metals trap within 4.2 Å of the H, and a level takes the lower of those in each method unless it says otherwise. That second search mostly began by drawing two metals together as the O between them made way, or by making room for a lone pair on any Sn, Sb or Ge. It had no learned potential, hops or settling, so how fast its form arises is unknown, and charge 0 wasn't started from it. A hop moves an O or H by over 1.5 Å to another site, or changes what an H is bonded to. It keeps any trapped electrons at every minimum and saddle on its way, and in r²SCAN has a barrier back of at least 0.15 eV. Its barrier is r²SCAN's highest saddle over the start, with no zero-point energy or correction for images. Where it has several, those within 0.1 eV of that one were tested too, and some lower ones, as where its prefactor is large. Its rate adds the waiting time over any of them that lengthens the wait by a quarter or more in some method. An untested one may still be the slowest. A rate is along that one way, and counts no time in any minimum but the start. A hop's end may fall further. A single hop may be undone, so these aren't the activation energies of diffusion. Climbing-image nudged elastic bands (NEBs) ran towards the likeliest neighbouring minima. A saddle was sought at each hump, and any that converged was relaxed down both sides, until saddles, or NEBs with no hump, joined the two ends, or a few rounds had run. The lowest hops found are given, with each sort of end in turn. Rates are from harmonic transition-state theory with quantum modes and no thermal expansion, times Skodje and Truhlar's tunnelling factor for a parabolic barrier. A prefactor is one saddle's rate divided by exp(−barrier/kT), so it includes the zero-point energy, which the barrier leaves out. Every method's rate has r²SCAN's prefactor, in which any other mode within 15 cm⁻¹ of zero counts as 15. The modes are the whole cell's, at the lower cutoff. Structures and charges are r²SCAN's. A metal counts as bonded to O and to H within 2.65 and 2.45 Å for In, 2.15 and 1.95 Å for Si and 2.5 and 2.25 Å for Zn. A bond to O is broken or made if it passes that by 0.15 Å on both sides. Coordinates are in Å from the O, the vacant site, the H or the middle of two H.", "film's_making": "The film is modelled by 6 cubic and periodic cells of 145 atoms, with no surface and no hydrogen of their own. They're fully oxidised (In at +3, Si at +4, Zn at +2), so no cation dopes them, and they have no carriers. A learned potential cooled each from a melt, at 30 K/ps from 1,900 to 700 K, at no pressure. Its cations began mixed at random, and cells so small can't show whether they would separate. r²SCAN relaxed the cells to zero pressure, though a cube keeps a shear stress, mostly of 1 to 2 GPa, and aged them: it put a vacancy (neutral, and +2) or a proton at each O, or a hydride beside each metal atom, relaxed, undid that and relaxed again, and kept forms that were over 0.04 eV lower with no O–O or metal–metal bond. A wider search can still find lower ones. A sputtered or ALD film isn't made so, and its structure may differ.", "known_errors": "A random sample of defects was repeated, across some tens of amorphous oxides of In or Sn with various other cations. At the same structures, 55 r²SCAN barriers differed in VASP by 0.04 eV (root mean square; 5% of their mean). Against the RPA at the same structures, 227 barriers differed by 14% of their mean in r²SCAN, 8% in HSE06, 7% in DD-PBE0 and 18% in HISS (root mean squares). On average r²SCAN's were 7% lower, and HISS's 7% higher. The following tests are of the same methods in amorphous In–Ga–Zn oxides, and not in this film. At 34 sites r²SCAN's search was repeated with twice the effort and another seed. Of their 50 lowest barriers, 37 stayed within 0.05 eV. The rest moved by a median of 24%, and three several-fold, mostly as the defect began in another form. At the full cutoff and with opposite finite differences, 12 hops' r²SCAN prefactors moved by 0.08 of a decade (root mean square; 20%), but the harmonic approximation itself wasn't tested. Converged again in cells eight times as large, in r²SCAN at the lower cutoff, 61 barriers moved by 0.10 eV (root mean square; 12% of their mean), and most where the defect rearranges the film widely. Nine more had saddles whose filled level lay over r²SCAN's conduction edge or within 0.3 eV of it, and at least four of those ionised. Even with their electrons kept at the defect, the nine fell by 25% on average (17% in HSE06 at those structures), and two by over 75%. ", "lab_check": "Nothing that this method gives for defects in this film has been checked against measurements. Against six measured amorphous oxides with Sn or Mg, HSE06's gaps were on average 31% too narrow, and HISS's and DD-PBE0's 12 and 15% off (root mean squares). What follows is of the same method in oxides of In, Ga and Zn alone. We found no measurement of single hops in a film, or of H⁻'s, so only H⁺'s long-range diffusion was tested. For H⁺ in crystalline In₂O₃, HSE06's diffusivity at 450 °C was 6 times the measured one, within our bar of 30 times, but its activation energy was 44% (0.21 eV) too high, which misses our bar of 25%. In amorphous InGaZnO₄, HSE06's diffusivity (a geometric mean of eight cells) was off from four measured ones by a factor of 12 (from the logarithms' root mean square), within the bar of 30, being about 12 times too low at 100 °C and 19 times too high at 400. Its activation energy was 54% (0.44 eV) over the slope through those four, which misses the bar of 25%, and the other methods' were 46 to 68% over. The search was widened after the first comparison, in which HSE06 had a factor of 14 and 61%. The four are from one study, by way of a later paper's figure, of films rich in H whose ratio we took to be 1:1:1, and don't lie on one line: deuterium's slope up to 200 °C is 0.89 eV, and H's from 300 °C is 1.29. In crystalline ZnO, where we set no bar as measured slopes disagree, HSE06's diffusivity at 300 °C was about 85 times two measured ones, which traps may lower. Models of films' anneals and transistors' drift that were built on like calculations have missed their tests against measurements.", "cell": {"atoms": "In30 Si10 Zn20 O85", "side_Å": 12.33, "film's_density_g/cm³": 5.81}, "site": "cell 2, site 100, an O that was chosen at random, apart from its cell's others", "charges": [{"charge": "+1", "start": {"hydrogen_is": "a hydroxyl", "hydrogen": [{"nearest_O_Å": 1.002, "next_O_Å": 1.59, "between_those_O_Å": 2.54, "nearest_O's_metals": "In at 2.07 Å (5 O), In at 2.10 Å (5 O)", "Bader_charge_e": 0.64}]}, "search": "15 relaxations at neighbouring places, 29 NEBs and 28 saddles", "hops": [{"hop": "the proton moves to another O", "saddles_on_the_way": 2, "H_moves_Å": [3.24], "film's_change": {"furthest_move": "Zn by 0.99 Å", "move_over_0.5_Å": "2 Zn, 2 In and 1 O", "bonds_broken": "1 In–O and 2 Zn–O", "bonds_made": "4 In–O and 3 Zn–O"}, "saddle": {"its_unstable_mode_moves_most": "H", "hydrogen": [{"nearest_O_Å": 1.211, "next_O_Å": 1.26, "between_those_O_Å": 2.47, "nearest_O's_metals": "Zn at 2.07 Å (5 O), In at 2.23 Å (5 O), Zn at 2.27 Å (5 O), In at 2.28 Å (5 O)", "Bader_charge_e": 0.63}], "atoms_within_3.5_Å_of_the_moving_H_xyz": "H 0.00 0.00 0.00; O 1.08 0.26 -0.49; O -1.10 -0.37 0.50; Zn 1.65 -1.37 0.99; Zn 0.54 2.25 -0.69; Si -1.14 -1.78 1.34; O -1.09 -0.60 -2.27; In 0.93 -1.02 -2.31; O -1.13 2.65 0.31; O 0.23 -1.99 2.13; In -2.76 -0.89 -0.92; O 1.18 -2.65 -1.07; O 1.36 2.41 1.59; O -1.62 -2.91 0.27; O 2.90 -0.05 1.71; In 3.29 0.83 -0.39; Zn -2.84 1.86 0.78", "imaginary_wavenumber_cm⁻¹": 961}, "end": {"hydrogen_is": "a hydroxyl", "hydrogen": [{"nearest_O_Å": 1.017, "next_O_Å": 1.59, "between_those_O_Å": 2.59, "nearest_O's_metals": "Zn at 1.98 Å (4 O), In at 2.25 Å (5 O), In at 2.27 Å (5 O)", "Bader_charge_e": 0.61}]}, "end_over_the_start_eV": {"r²SCAN": 0.31, "HSE06": 0.51, "DD-PBE0": 0.55, "HISS": 0.75, "HSE06, relaxed": 0.49}, "barrier_eV": {"r²SCAN": 0.67, "HSE06": 0.84, "DD-PBE0": 0.88, "HISS": 1.02, "HSE06, relaxed": 0.85}, "barrier's_range_across_methods": {"eV": 0.36, "percent_of_their_mean": 42}, "zero-point_change_eV": -0.17, "rates": {"100 °C": {"prefactor_THz": 3100.0, "log10_of_the_rate_per_second": {"r²SCAN": 6.5, "HSE06": 4.2, "DD-PBE0": 3.6, "HISS": 1.7, "HSE06, relaxed": 4.0}, "range_in_decades": 4.8, "H's_rate_over_D's": 4.8}, "250 °C": {"prefactor_THz": 720.0, "log10_of_the_rate_per_second": {"r²SCAN": 8.4, "HSE06": 6.8, "DD-PBE0": 6.4, "HISS": 5.0, "HSE06, relaxed": 6.7}, "range_in_decades": 3.4, "H's_rate_over_D's": 2.9}, "400 °C": {"prefactor_THz": 360.0, "log10_of_the_rate_per_second": {"r²SCAN": 9.6, "HSE06": 8.3, "DD-PBE0": 8.0, "HISS": 6.9, "HSE06, relaxed": 8.2}, "range_in_decades": 2.7, "H's_rate_over_D's": 2.3}}}, {"hop": "the proton moves to another O", "saddles_on_the_way": 2, "H_moves_Å": [2.68], "film's_change": {"furthest_move": "In by 0.52 Å", "move_over_0.5_Å": "1 In", "bonds_broken": "1 In–O", "bonds_made": "1 In–O"}, "saddle": {"its_unstable_mode_moves_most": "H", "hydrogen": [{"nearest_O_Å": 1.186, "next_O_Å": 1.27, "between_those_O_Å": 2.42, "nearest_O's_metals": "In at 2.10 Å (5 O), In at 2.18 Å (5 O), In at 2.41 Å (5 O)", "Bader_charge_e": 0.6}], "atoms_within_3.5_Å_of_the_moving_H_xyz": "H 0.00 0.00 0.00; O 0.88 0.01 0.79; O -0.90 0.41 -0.80; In 1.20 1.82 -0.22; In -0.91 -0.43 2.35; O -1.57 -1.80 1.00; O 1.41 0.85 -2.06; In -0.14 -0.78 -2.52; In -2.82 -0.58 -0.62; O -1.37 1.66 2.28; In 2.98 -0.53 0.90; O 0.72 -2.56 -1.92; O -0.13 3.35 -0.45; In -1.75 2.43 -1.62", "imaginary_wavenumber_cm⁻¹": 966}, "end": {"hydrogen_is": "a hydroxyl", "hydrogen": [{"nearest_O_Å": 0.996, "next_O_Å": 1.67, "between_those_O_Å": 2.63, "nearest_O's_metals": "In at 2.17 Å (6 O), In at 2.27 Å (6 O), In at 2.37 Å (6 O)", "Bader_charge_e": 0.61}]}, "end_over_the_start_eV": {"r²SCAN": 0.56, "HSE06": 0.62, "DD-PBE0": 0.64, "HISS": 0.71, "HSE06, relaxed": 0.63}, "barrier_eV": {"r²SCAN": 0.78, "HSE06": 0.86, "DD-PBE0": 0.89, "HISS": 0.99, "HSE06, relaxed": 0.86}, "barrier's_range_across_methods": {"eV": 0.21, "percent_of_their_mean": 24}, "zero-point_change_eV": -0.14, "rates": {"100 °C": {"prefactor_THz": 610.0, "log10_of_the_rate_per_second": {"r²SCAN": 4.3, "HSE06": 3.2, "DD-PBE0": 2.8, "HISS": 1.4, "HSE06, relaxed": 3.1}, "range_in_decades": 2.9, "H's_rate_over_D's": 3.8}, "250 °C": {"prefactor_THz": 190.0, "log10_of_the_rate_per_second": {"r²SCAN": 6.8, "HSE06": 6.0, "DD-PBE0": 5.7, "HISS": 4.7, "HSE06, relaxed": 6.0}, "range_in_decades": 2.1, "H's_rate_over_D's": 2.6}, "400 °C": {"prefactor_THz": 100.0, "log10_of_the_rate_per_second": {"r²SCAN": 8.2, "HSE06": 7.6, "DD-PBE0": 7.4, "HISS": 6.6, "HSE06, relaxed": 7.6}, "range_in_decades": 1.6, "H's_rate_over_D's": 2.1}}}, {"hop": "the proton moves to another O", "saddles_on_the_way": 2, "H_moves_Å": [3.9], "film's_change": {"furthest_move": "In by 0.60 Å", "move_over_0.5_Å": "1 In", "bonds_broken": "1 In–O", "bonds_made": "1 In–O"}, "saddle": {"its_unstable_mode_moves_most": "H", "hydrogen": [{"nearest_O_Å": 1.153, "next_O_Å": 1.38, "between_those_O_Å": 2.53, "nearest_O's_metals": "Si at 1.68 Å (4 O), In at 2.13 Å (6 O)", "Bader_charge_e": 0.62}], "atoms_within_3.5_Å_of_the_moving_H_xyz": "H 0.00 0.00 0.00; O -0.05 -0.65 -0.95; O 0.12 0.88 1.05; Si 1.46 -1.33 -1.27; O 2.44 -0.16 -0.67; In -1.15 0.72 -2.16; In 2.20 0.85 1.41; O 0.46 2.16 -1.72; O -1.96 1.97 -0.52; In -0.04 2.82 0.21; O -2.57 -0.49 1.31; O -0.87 -2.61 1.10; O 1.39 -2.73 -0.41; In -1.74 0.84 2.60; O 2.32 -0.95 2.36", "imaginary_wavenumber_cm⁻¹": 664}, "end": {"hydrogen_is": "a hydroxyl", "hydrogen": [{"nearest_O_Å": 0.99, "next_O_Å": 1.87, "between_those_O_Å": 2.74, "nearest_O's_metals": "Si at 1.71 Å (4 O), In at 2.17 Å (6 O)", "Bader_charge_e": 0.63}]}, "end_over_the_start_eV": {"r²SCAN": 0.68, "HSE06": 0.81, "DD-PBE0": 0.85, "HISS": 1.0, "HSE06, relaxed": 0.81}, "barrier_eV": {"r²SCAN": 0.83, "HSE06": 1.02, "DD-PBE0": 1.09, "HISS": 1.32, "HSE06, relaxed": 1.02}, "barrier's_range_across_methods": {"eV": 0.49, "percent_of_their_mean": 46}, "zero-point_change_eV": -0.18, "rates": {"100 °C": {"prefactor_THz": 1800.0, "log10_of_the_rate_per_second": {"r²SCAN": 4.0, "HSE06": 1.4, "DD-PBE0": 0.6, "HISS": -2.5, "HSE06, relaxed": 1.5}, "range_in_decades": 6.6, "H's_rate_over_D's": 2.9}, "250 °C": {"prefactor_THz": 570.0, "log10_of_the_rate_per_second": {"r²SCAN": 6.8, "HSE06": 4.9, "DD-PBE0": 4.3, "HISS": 2.1, "HSE06, relaxed": 4.9}, "range_in_decades": 4.7, "H's_rate_over_D's": 2.2}, "400 °C": {"prefactor_THz": 320.0, "log10_of_the_rate_per_second": {"r²SCAN": 8.3, "HSE06": 6.8, "DD-PBE0": 6.4, "HISS": 4.6, "HSE06, relaxed": 6.9}, "range_in_decades": 3.6, "H's_rate_over_D's": 1.9}}}]}, {"charge": "−1", "start": {"hydrogen_is": "H on metal", "hydrogen": [{"nearest_O_Å": 2.555, "its_metals": "In at 1.72 Å (4 O), Zn at 1.76 Å (4 O)", "Bader_charge_e": -0.37}]}, "search": "40 relaxations at neighbouring places, 16 NEBs and 21 saddles", "ionising": "It can give electrons to the conduction band, as it becomes a hydroxyl. In r²SCAN the lowest such way found has its top 1.52 eV over the start. That is only an upper bound, and has no rate, since the band lies well over its true edge at this k-point.", "hops": [{"hop": "H moves among the metals", "saddles_on_the_way": 2, "H_moves_Å": [2.69], "film's_change": {"furthest_move": "Zn by 1.81 Å", "move_over_0.5_Å": "3 Zn, 9 O and 1 In", "bonds_broken": "3 Zn–O", "bonds_made": "4 In–O and 4 Zn–O"}, "saddle": {"its_unstable_mode_moves_most": "H", "hydrogen": [{"nearest_O_Å": 2.398, "its_metals": "In at 1.95 Å (4 O), Zn at 2.16 Å (4 O), In at 2.33 Å (5 O)", "Bader_charge_e": -0.44}], "atoms_within_3.5_Å_of_the_moving_H_xyz": "H 0.00 0.00 0.00; In -1.20 -1.53 -0.21; Zn 1.62 1.15 0.85; In 0.05 0.34 -2.30; O -0.15 1.89 1.47; O 0.23 -1.68 -1.74; O -2.45 0.26 0.17; O 2.65 -0.52 0.54; Zn -1.89 1.07 1.86; In 2.20 -1.78 -1.21; O 1.93 1.28 -2.11; O -0.38 -3.14 0.90", "imaginary_wavenumber_cm⁻¹": 255}, "end": {"hydrogen_is": "H on metal", "hydrogen": [{"nearest_O_Å": 2.299, "its_metals": "Zn at 1.72 Å (4 O), In at 1.83 Å (5 O)", "Bader_charge_e": -0.41}]}, "end_over_the_start_eV": {"r²SCAN": 0.69, "HSE06": 0.66, "DD-PBE0": 0.67, "HISS": 0.73, "HSE06, relaxed": 0.67}, "barrier_eV": {"r²SCAN": 1.2, "HSE06": 1.17, "DD-PBE0": 1.2, "HISS": 1.36, "HSE06, relaxed": 1.17}, "barrier's_range_across_methods": {"eV": 0.19, "percent_of_their_mean": 15}, "zero-point_change_eV": -0.1, "rates": {"100 °C": {"prefactor_THz": 470.0, "log10_of_the_rate_per_second": {"r²SCAN": -1.6, "HSE06": -1.1, "DD-PBE0": -1.5, "HISS": -3.6, "HSE06, relaxed": -1.2}, "range_in_decades": 2.5, "H's_rate_over_D's": 1.8}, "250 °C": {"prefactor_THz": 250.0, "log10_of_the_rate_per_second": {"r²SCAN": 2.8, "HSE06": 3.2, "DD-PBE0": 2.9, "HISS": 1.3, "HSE06, relaxed": 3.1}, "range_in_decades": 1.8, "H's_rate_over_D's": 1.6}, "400 °C": {"prefactor_THz": 190.0, "log10_of_the_rate_per_second": {"r²SCAN": 5.3, "HSE06": 5.5, "DD-PBE0": 5.3, "HISS": 4.1, "HSE06, relaxed": 5.5}, "range_in_decades": 1.4, "H's_rate_over_D's": 1.4}}}, {"hop": "from H on metal to a hydroxyl", "saddles_on_the_way": 1, "H_moves_Å": [3.66], "film's_change": {"furthest_move": "O by 0.61 Å", "move_over_0.5_Å": "1 O"}, "saddle": {"its_unstable_mode_moves_most": "H", "hydrogen": [{"nearest_O_Å": 1.295, "next_O_Å": 2.23, "between_those_O_Å": 2.49, "nearest_O's_metals": "Si at 1.69 Å (4 O), Si at 1.73 Å (4 O)", "Bader_charge_e": 0.16}], "atoms_within_3.5_Å_of_the_moving_H_xyz": "H 0.00 0.00 0.00; O -0.18 -0.92 0.89; In 0.07 -0.21 -1.92; Si -1.85 -0.52 1.07; O -1.64 1.09 1.04; Si 1.20 -1.84 0.55; Zn -0.45 2.21 -0.29; O 1.13 -2.03 -1.07; O 2.42 -0.89 0.96; O -2.66 -1.22 -0.14; O 1.37 1.78 2.51; O 1.27 3.19 -0.66", "imaginary_wavenumber_cm⁻¹": 1162}, "end": {"hydrogen_is": "a hydroxyl", "hydrogen": [{"nearest_O_Å": 0.999, "next_O_Å": 1.93, "between_those_O_Å": 2.85, "nearest_O's_metals": "Si at 1.75 Å (4 O), Si at 1.81 Å (4 O)", "Bader_charge_e": 0.65}], "trapped_electrons": {"of_the_highest_filled_level": "In with 3 O has 31% (and gains 0.91 e), Zn with 4 O has 15% (and gains 0.23 e)", "closest_of_those_metals": "In–Zn at 2.71 Å, against 3.08 in the perfect film"}}, "end_over_the_start_eV": {"r²SCAN": 0.61, "HSE06": 0.52, "DD-PBE0": 0.57, "HISS": 0.71, "HSE06, relaxed": 0.52}, "barrier_eV": {"r²SCAN": 1.4, "HSE06": 1.39, "DD-PBE0": 1.44, "HISS": 1.64, "HSE06, relaxed": 1.39}, "barrier's_range_across_methods": {"eV": 0.25, "percent_of_their_mean": 17}, "zero-point_change_eV": -0.06, "rates": {"100 °C": {"prefactor_THz": 49.0, "log10_of_the_rate_per_second": {"r²SCAN": -5.3, "HSE06": -5.1, "DD-PBE0": -5.7, "HISS": -8.4, "HSE06, relaxed": -5.1}, "range_in_decades": 3.3, "H's_rate_over_D's": 3.0}, "250 °C": {"prefactor_THz": 19.0, "log10_of_the_rate_per_second": {"r²SCAN": -0.3, "HSE06": -0.1, "DD-PBE0": -0.6, "HISS": -2.5, "HSE06, relaxed": -0.1}, "range_in_decades": 2.4, "H's_rate_over_D's": 2.0}, "400 °C": {"prefactor_THz": 13.0, "log10_of_the_rate_per_second": {"r²SCAN": 2.6, "HSE06": 2.7, "DD-PBE0": 2.4, "HISS": 0.9, "HSE06, relaxed": 2.7}, "range_in_decades": 1.9, "H's_rate_over_D's": 1.7}}, "notes": ["At the end, in r²SCAN, the highest filled level lies over the conduction edge or within 0.3 eV of it, so in a larger cell the band may take its electrons."]}]}], "note_on_the_runs": "A run of rough relaxations has up to four, with the time of all and the steps of the longest.", "run_times": ["rough r²SCAN relaxations of a search, in our DFT code, 15 runs (146 atoms): 366 to 1,121 s each on 4 vCPUs (AMD EPYC, Intel Xeon).", "rough r²SCAN bands, with their saddles and descents, in our DFT code, 45 runs (146 atoms): 223 to 7,616 s each on 4 vCPUs (AMD EPYC, Intel Xeon).", "r²SCAN saddle search and single point, in our DFT code, 6 runs (146 atoms): 177 to 506 s each on 8 vCPUs (AMD EPYC, Intel Xeon).", "single points in HSE06, DD-PBE0, HISS, with the search for lower states, in our DFT code, 10 runs (146 atoms): 34 to 53 s each on one H100.", "HSE06 saddle search and single point, in our DFT code, 5 runs (146 atoms): 27 to 41 s each on one H100.", "r²SCAN relaxation and single point, in our DFT code, 5 runs (146 atoms): 147 to 452 s each on 8 vCPUs (AMD EPYC, Intel Xeon).", "HSE06 relaxation and single point, in our DFT code, 5 runs (146 atoms): 21 to 27 s each on one H100.", "the whole cell's rough r²SCAN force constants, by finite differences, in our DFT code, 7 runs (146 atoms): 129 to 144 s each on one H100."]}